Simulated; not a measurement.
{"material": "Ir(111) on In₂O₃(0001) (corundum structure)", "family": "metal films on oxides and halides", "design": {"metal": "Ir(111)", "substrate": "rh-In2O3(0001)"}, "interface": "Ir(111) on In₂O₃(0001) (corundum structure)", "metal_structure": "fcc", "model": "A clean film on a clean face, at 0 K. It is strained to a common cell with at least six of its atoms to a layer, and never to a smaller one or a multiple of that, even where the two lattices match, so it usually meets the face at many different sites. The work of adhesion is the work to part them, or twice the metal's surface energy if that is less. The contact angle follows from it by the Young–Dupré equation.", "method": "r²SCAN+rVV10 with PAW at 450 eV, in the DFT code. The learned potential PET-MAD searched for the face's reconstruction and the film's placing, and DFT relaxed the lowest that it found, with the ceramic's lower half held and the film's outer layers rigid. There is no dipole correction. Each material's crystal and surface energy, and an insulator's band edges, were calculated once beforehand, and aren't among this design's timed runs.", "check_against_measurements": {"summary": "The work of adhesion was compared with published wetting, mostly read at second hand (Harding 1970, Ogino 1973, Li 1992, Gladkikh 2015, and others). Nearly all is of liquid drops, whose works were divided by 0.78, the median ratio of the liquids' measured tensions to the calculated surface energies. On 46 pairs, changes were 0.73 J/m² off, against 0.84 for predicting none, but changes of substrate alone were no better than predicting none, and Fe, Co and Ni on silica came out about 1 J/m² too low. So the least change is supported only for a change of metal. A single contact angle, fitted to all pairs, does better, at 0.60. Pairs that reacted in the laboratory were left out, though some are allowed here, such as Ti on MgO. The angle was not scored, and the height and the barrier are unchecked. Three pairs that were found later, on Y₂O₃ and BaTiO₃, were missed by 0.4 to 0.6 J/m², and leave those figures nearly as they are. Only 16 of the listed crystals were compared, so the rest are unchecked, as are films of Sb, Bi and compounds.", "properties": {"work of adhesion": {"bar": "missed, with an error in a change of 0.73 J/m² where at most 0.45 was allowed, and 73% of signs right where 80% were needed", "least_change_taken_as_resolved": "0.8 J/m²"}}, "failed": {"a work of adhesion's change between two substrates": "an error in a change of 0.68 J/m², against a bar of 0.45 and 0.60 for predicting no change"}}, "known_limit": "The work to part is the strained film's, while the metal's surface energy is the unstrained one. The contact angle, the cap on the work of adhesion and any interface energy therefore mix the two, and may be biased where the strain changes the film's area by over 5%, as it does in this cell. The size of that bias wasn't calculated.", "warnings": ["A barrier below about 1 eV may be no barrier at all, since r²SCAN's Fermi level stops near its own conduction edge, which lies up to 0.8 eV below HSE06's."], "work_of_adhesion_J_per_m2": 1.23, "work_to_part_J_per_m2": 1.23, "work_to_part_before_sides_relax_J_per_m2": 1.83, "work_to_part_by_PET_MAD_J_per_m2": 0.87, "contact_angle_degrees": 125, "metal_surface_energy_J_per_m2": 2.91, "ceramic_surface_energy_mean_of_both_faces_J_per_m2": 1.58, "first_layer_above_highest_ceramic_atom_angstrom": 2.36, "first_layer_to_nearest_ceramic_atom": {"Ir–In": {"least_angstrom": 2.64, "mean_angstrom": 3.09}, "Ir–O": {"least_angstrom": 2.22, "mean_angstrom": 3.06}}, "in_the_top_angstrom_of_a_cell_of_the_bare_face": "1 In and 3 O", "area_angstrom2": 78.5, "film_principal_strains": [-0.026, -0.026], "angle_as_laid_between_film_shortest_in_plane_bond_and_face_shortest_repeat_degrees": 16.1, "k_mesh": [3, 3, 1], "electron_barrier_with_HSE06_edges_eV": 0.35, "ceramic_HSE06_gap_on_its_mesh_eV": 2.8, "barrier_range_over_the_middle_atoms_eV": 0.44, "barrier_definition": "The bulk's HSE06 conduction edge, lined up on the electrostatic potential at the slab's middle atoms, less the slab's r²SCAN+rVV10 Fermi level. The range is the span of those atoms' line-ups. That span is between single sites of a thin, relaxed slab, and isn't the mean's error. In 173 test designs the innermost atoms alone moved the mean by at most about 0.25 eV.", "bulk_HSE06_and_r2SCAN_edges_seconds_on_16_CPUs": 55, "structure_relaxed_by_PET_MAD": {"cell_angstrom": [[8.246, 4.761, 0.0], [-0.0, 9.522, 0.0], [0.0, 0.0, 28.161]], "elements": ["In", "In", "In", "O", "O", "O", "O", "O", "O", "O", "O", "O", "In", "In", "In", "In", "In", "In", "O", "O", "O", "O", "O", "O", "O", "O", "O", "In", "In", "In", "In", "In", "In", "O", "O", "O", "O", "O", "O", "O", "O", "O", "In", "In", "In", "In", "In", "In", "O", "O", "O", "O", "O", "O", "O", "O", "O", "In", "In", "In", "Ir", "Ir", "Ir", "Ir", "Ir", "Ir", "Ir", "Ir", "Ir", "Ir", "Ir", "Ir", "Ir", "Ir", "Ir", "Ir", "Ir", "Ir", "Ir", "Ir", "Ir", "Ir", "Ir", "Ir", "Ir", "Ir", "Ir", "Ir", "Ir", "Ir", "Ir", "Ir", "Ir", "Ir", "Ir", "Ir", "Ir", "Ir", "Ir", "Ir", "Ir", "Ir", "Ir", "Ir", "Ir", "Ir", "Ir", "Ir", "Ir", "Ir", "Ir", "Ir"], "positions_angstrom": [[2.747, 1.589, 5.5], [5.496, 6.35, 5.5], [8.244, 11.11, 5.5], [6.266, 11.215, 5.641], [0.769, 1.693, 5.641], [3.518, 6.454, 5.641], [6.395, 4.583, 5.643], [0.897, 4.583, 5.643], [3.646, 9.344, 5.643], [3.828, 3.248, 5.644], [6.577, 8.009, 5.644], [1.08, 8.009, 5.644], [8.245, 4.762, 6.588], [2.748, 4.762, 6.588], [5.497, 9.523, 6.588], [5.497, 3.174, 7.047], [-0.0, 3.174, 7.047], [2.749, 7.935, 7.047], [4.664, 10.962, 8.082], [7.412, 6.201, 8.082], [1.915, 6.201, 8.082], [1.918, 3.316, 8.079], [4.667, 8.077, 8.079], [7.415, 12.838, 8.079], [4.413, 4.764, 8.082], [7.161, 9.524, 8.082], [1.664, 9.524, 8.082], [2.749, 1.587, 8.978], [5.497, 6.348, 8.978], [-0.0, 6.348, 8.978], [-0.01, -0.006, 9.632], [2.746, 4.771, 9.631], [5.507, 9.516, 9.632], [3.59, 9.641, 10.533], [6.317, 4.95, 10.617], [0.817, 4.901, 10.486], [3.595, 3.052, 10.54], [6.294, 7.758, 10.622], [0.84, 7.778, 10.484], [1.055, 1.589, 10.539], [3.878, 6.333, 10.619], [6.586, 11.119, 10.486], [5.522, 12.685, 11.514], [-0.006, 3.195, 11.519], [2.73, 7.917, 11.509], [2.748, 11.106, 12.003], [5.498, 6.346, 12.118], [0.001, 6.345, 11.983], [4.734, 4.707, 13.302], [7.43, 9.409, 12.869], [2.023, 9.379, 12.894], [4.607, 11.335, 12.89], [7.298, 6.492, 13.299], [1.882, 6.485, 12.857], [7.185, 12.662, 12.864], [1.617, 3.075, 12.902], [4.471, 7.822, 13.313], [0.12, 9.408, 13.548], [2.601, 4.711, 13.542], [5.534, 9.678, 13.554], [11.453, 17.3, 16.025], [13.351, 19.105, 15.367], [6.998, 16.266, 15.366], [12.634, 21.705, 15.371], [8.887, 18.051, 16.018], [6.331, 18.718, 16.058], [12.024, 14.727, 16.027], [10.84, 19.898, 16.057], [8.246, 20.61, 16.039], [5.712, 11.816, 16.018], [10.142, 22.445, 16.017], [7.566, 13.695, 16.057], [9.506, 15.521, 16.027], [12.488, 16.217, 18.243], [6.116, 13.322, 18.253], [8.007, 15.127, 18.241], [5.503, 15.853, 17.679], [9.937, 16.96, 18.243], [7.386, 17.652, 18.252], [13.121, 23.146, 18.242], [11.866, 18.805, 18.24], [9.296, 19.51, 18.245], [6.77, 20.259, 18.244], [11.248, 21.345, 18.25], [8.682, 12.55, 18.242], [10.569, 14.379, 18.243], [5.289, 10.359, 20.447], [7.192, 12.19, 20.447], [9.095, 14.021, 20.447], [6.558, 14.753, 20.447], [10.998, 15.852, 20.447], [8.46, 16.584, 20.447], [5.923, 17.317, 20.447], [12.901, 17.683, 20.447], [10.363, 18.415, 20.447], [7.826, 19.148, 20.447], [12.266, 20.246, 20.447], [9.729, 20.979, 20.447], [11.632, 22.81, 20.447], [11.421, 17.317, 22.66], [13.324, 19.148, 22.66], [6.98, 16.218, 22.66], [12.689, 21.711, 22.66], [8.883, 18.049, 22.66], [6.346, 18.782, 22.66], [12.055, 14.753, 22.66], [10.786, 19.88, 22.66], [8.249, 20.613, 22.66], [5.712, 11.824, 22.66], [10.152, 22.444, 22.66], [7.615, 13.655, 22.66], [9.518, 15.486, 22.66]]}, "structure_relaxed_by_DFT": {"cell_angstrom": [[8.246, 4.761, 0.0], [-0.0, 9.522, 0.0], [0.0, 0.0, 28.161]], "elements": ["In", "In", "In", "O", "O", "O", "O", "O", "O", "O", "O", "O", "In", "In", "In", "In", "In", "In", "O", "O", "O", "O", "O", "O", "O", "O", "O", "In", "In", "In", "In", "In", "In", "O", "O", "O", "O", "O", "O", "O", "O", "O", "In", "In", "In", "In", "In", "In", "O", "O", "O", "O", "O", "O", "O", "O", "O", "In", "In", "In", "Ir", "Ir", "Ir", "Ir", "Ir", "Ir", "Ir", "Ir", "Ir", "Ir", "Ir", "Ir", "Ir", "Ir", "Ir", "Ir", "Ir", "Ir", "Ir", "Ir", "Ir", "Ir", "Ir", "Ir", "Ir", "Ir", "Ir", "Ir", "Ir", "Ir", "Ir", "Ir", "Ir", "Ir", "Ir", "Ir", "Ir", "Ir", "Ir", "Ir", "Ir", "Ir", "Ir", "Ir", "Ir", "Ir", "Ir", "Ir", "Ir", "Ir", "Ir", "Ir"], "positions_angstrom": [[2.747, 1.589, 5.5], [5.496, 6.35, 5.5], [8.244, 11.11, 5.5], [6.266, 11.215, 5.641], [0.769, 1.693, 5.641], [3.518, 6.454, 5.641], [6.395, 4.583, 5.643], [0.897, 4.583, 5.643], [3.646, 9.344, 5.643], [3.828, 3.248, 5.644], [6.577, 8.009, 5.644], [1.08, 8.009, 5.644], [8.245, 4.762, 6.588], [2.748, 4.762, 6.588], [5.497, 9.523, 6.588], [5.497, 3.174, 7.047], [-0.0, 3.174, 7.047], [2.749, 7.935, 7.047], [4.664, 10.962, 8.082], [7.412, 6.201, 8.082], [1.915, 6.201, 8.082], [1.918, 3.316, 8.079], [4.667, 8.077, 8.079], [7.415, 12.838, 8.079], [4.413, 4.764, 8.082], [7.161, 9.524, 8.082], [1.664, 9.524, 8.082], [2.749, 1.587, 8.978], [5.497, 6.348, 8.978], [0.0, 6.348, 8.978], [-0.009, -0.017, 9.626], [2.74, 4.776, 9.626], [5.516, 9.521, 9.626], [3.604, 9.632, 10.527], [6.331, 4.966, 10.612], [0.809, 4.891, 10.46], [3.597, 3.064, 10.529], [6.274, 7.757, 10.614], [0.855, 7.774, 10.461], [1.045, 1.582, 10.528], [3.887, 6.313, 10.614], [6.582, 11.135, 10.461], [5.53, 12.703, 11.499], [-0.024, 3.196, 11.495], [2.74, 7.898, 11.495], [2.749, 11.106, 11.977], [5.498, 6.342, 12.148], [-0.001, 6.345, 11.972], [4.8, 4.714, 13.343], [7.379, 9.413, 12.787], [2.029, 9.372, 12.845], [4.614, 11.343, 12.845], [7.25, 6.55, 13.35], [1.897, 6.442, 12.787], [7.215, 12.702, 12.788], [1.607, 3.077, 12.846], [4.439, 7.755, 13.347], [0.093, 9.51, 13.416], [2.697, 4.685, 13.411], [5.458, 9.596, 13.415], [11.426, 17.295, 15.831], [13.319, 19.131, 15.542], [6.992, 16.231, 15.546], [12.667, 21.723, 15.542], [8.884, 18.054, 15.827], [6.366, 18.781, 15.876], [12.024, 14.757, 15.832], [10.771, 19.904, 15.877], [8.244, 20.614, 15.836], [5.707, 11.82, 15.827], [10.142, 22.448, 15.828], [7.595, 13.635, 15.875], [9.528, 15.508, 15.832], [12.473, 16.228, 18.041], [6.113, 13.303, 18.013], [8.021, 15.123, 18.014], [5.494, 15.852, 17.804], [9.928, 16.948, 18.041], [7.394, 17.662, 18.012], [13.111, 23.167, 18.014], [11.846, 18.791, 18.015], [9.298, 19.509, 18.042], [6.76, 20.253, 18.041], [11.224, 21.354, 18.014], [8.673, 12.558, 18.041], [10.576, 14.384, 18.041], [5.284, 10.36, 20.238], [7.187, 12.191, 20.238], [9.09, 14.022, 20.238], [6.553, 14.754, 20.238], [10.993, 15.853, 20.238], [8.456, 16.585, 20.238], [5.918, 17.318, 20.238], [12.896, 17.684, 20.238], [10.358, 18.416, 20.238], [7.821, 19.149, 20.238], [12.261, 20.248, 20.238], [9.724, 20.98, 20.238], [11.627, 22.811, 20.238], [11.416, 17.318, 22.452], [13.319, 19.149, 22.452], [6.976, 16.219, 22.452], [12.684, 21.712, 22.452], [8.878, 18.05, 22.452], [6.341, 18.783, 22.452], [12.05, 14.754, 22.452], [10.781, 19.881, 22.452], [8.244, 20.614, 22.452], [5.707, 11.825, 22.452], [10.147, 22.445, 22.452], [7.61, 13.656, 22.452], [9.513, 15.487, 22.452]]}, "notes_on_the_results": {"warnings": ["The ceramic's highest atom, from which the height is taken, is one In that stands 0.34 Å higher than the top of the bare face. It needn't have risen alone."]}, "run_times": ["search of a film's placings with PET-MAD (112 atoms): 78 s on 16 vCPUs (AMD EPYC).", "r²SCAN+rVV10 relaxation of a slab, 5 runs (52 to 112 atoms): 63 to 484 s each on 16 vCPUs (AMD EPYC, Intel Xeon).", "r²SCAN+rVV10 levels of a slab (112 atoms): 83 s on 16 vCPUs (AMD EPYC)."]}